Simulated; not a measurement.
{"formula": "Sr2AuBi", "space_group": "Fm-3m", "property": "lattice thermal conductivity", "of": {"temperature_K": 600}, "method": {"name": "the phonons' Boltzmann equation with three-phonon, four-phonon and isotope scattering, and wave-like tunnelling between branches, on forces from r²SCAN+rVV10", "program": "The DFT code, phono3py 4.13 and FourPhonon 1.3, with our own scripts for the force constants", "known_error": "In our tests near 300 K, some in PBEsol, crystals that were too anharmonic for this method or had imaginary modes came out at 0.3 to 4 times the measured value."}, "notes": ["The crystal is taken as perfectly ordered, and any mixing of its elements on one kind of site, as in a solid solution, would usually lower the conductivity, and greatly if their masses differ widely.", "Wavevectors q are in the reciprocal axes of the conventional cell.", "The vibrations are calculated without spin–orbit coupling, which can shift them with such heavy atoms.", "The remaining notes are on the crystal's structure and ground state.", "Without spin–orbit coupling, the gap in r²SCAN+rVV10 of a compound of Pb, Bi or Po can be far wider than the real one, as it is in PbTe and Bi₂Te₃.", "With spin–orbit coupling a gap in r²SCAN+rVV10 is usually too narrow, so it needn't be nearer the real one than the gap without."], "caution": "Some of these results are doubtful; see the notes after them.", "structure": {"cell": {"a": 7.91}, "sites": [["Sr", "8c", 0.25, 0.25, 0.25], ["Au", "4a", 0, 0, 0], ["Bi", "4b", 0.5, 0.5, 0.5]], "relaxed_in": "r²SCAN+rVV10", "starting_structure": "a calculated one from the Materials Project"}, "values": {"conductivity_W_per_m_K": null}, "ground_state": {"method": "r²SCAN+rVV10", "program": "dft", "energy_above_hull_meV_per_atom": 39, "magnetic_order": "none"}, "notes_on_the_results": {"notes": ["The conductivity isn't settled, since in displacements as large as thermal motion's at 600 K the cubic forces are 32.0% of the harmonic ones, and we trust force constants of the lattice at rest only up to 30%. The fitted force constants give no imaginary phonon.", "Its phonons' widths are on average 32.4% of their frequencies, counting none as over 100%, where we trust this perturbation theory only up to 8%. Without four-phonon scattering, whose calculated rates are unsure once they are so high, the mean width would be 9.3%. The solution itself came to 0.35 W/(m K), as a mean over directions. That and the figures below may be far off, and count as no values. In our tests, crystals that were too anharmonic mostly came out at 0.4 to 0.9 times their measured conductivities, but CuI at 4 times. The force constants were fitted to the forces in 72 randomly displaced supercells, with Born charges found by perturbation theory with r²SCAN.", "The heat capacity is 1.33 MJ/(m³ K). In displacements as large as classical thermal motion's, the cubic forces are 32% of the harmonic ones. The strongest bonds set that figure, which says little of a loosely held atom. Over all the modes, most of which carry little heat, the phonons' widths are on average 32.4% of their frequencies, and would be 9.3% without four-phonon scattering. Four-phonon collisions make 36% of the scattering of those that carry the heat.", "Half of the heat is carried by phonons below 58 cm⁻¹, and nine tenths below 122, in a spectrum that reaches 150. Half is carried by free paths of over 0.88 nm, in modes that hold 6.5% of the heat capacity. Half is carried by phonons that are faster than 1.5 km/s, and half by those that live longer than 0.85 ps. These medians follow whichever modes still carry the heat, so more scattering can raise them.", "By frequency, in steps of 20 cm⁻¹ from zero, the shares of the heat are 32, 7, 12, 9, 15, 13 and 10%, with 1% above 140. By branch, counted from the lowest at each wavevector, the first 6 carry 16, 17, 6, 3, 6 and 10%, and the other 6 together 42%.", "These are the 8 modes with the largest shares of the heat on this mesh of 3,375 wavevectors, each with its number of equivalent wavevectors, its frequency, speed and lifetime, and their joint share: branch 2 at q = (1/15, 1/15, 1/15), ×8, 9 cm⁻¹, 1.7 km/s, 43 ps, 8.0%; branch 1 at q = (1/15, 1/15, 1/15), ×8, 9 cm⁻¹, 1.7 km/s, 43 ps, 8.0%; branch 3 at q = (1/15, 1/15, 1/15), ×8, 14 cm⁻¹, 2.7 km/s, 7.8 ps, 3.4%; branch 2 at q = (2/15, 2/15, 0), ×12, 15 cm⁻¹, 1.6 km/s, 14 ps, 2.5%; branch 2 at q = (2/15, 0, 0), ×6, 8 cm⁻¹, 1.5 km/s, 20 ps, 1.8%; branch 1 at q = (2/15, 0, 0), ×6, 8 cm⁻¹, 1.5 km/s, 20 ps, 1.8%; branch 3 at q = (2/15, 0, 0), ×6, 18 cm⁻¹, 2.8 km/s, 5.1 ps, 1.7%; branch 2 at q = (1/5, 1/15, 1/15), ×24, 15 cm⁻¹, 1.5 km/s, 4.2 ps, 1.2%. The modes nearest Γ also stand for the longer waves that the mesh misses, so their shares, and those of the lowest frequencies, depend on the mesh. The four-phonon rates are sampled at random, so the lifetime and share of a mode that is scattered mostly that way can be far off.", "It would be 52% higher without four-phonon scattering, the same with one isotope of each element, and 1% lower by relaxation times, which treat every collision as resisting the flow. Tunnelling between modes gives 33% of it, or 0.12 W/(m K), which is left out of the shares of the heat above. Our own correction for the longest sound waves, which phono3py's mesh samples poorly, gives 7% of the conductivity. In grains of 100 nm, whose walls scatter every phonon, it is 0.32 W/(m K), or 91% as much. That includes 0.11 W/(m K) of tunnelling, which was calculated again with the walls' scattering added to the modes' widths. Of the heat in those grains, tunnelling aside, half is carried below 71 cm⁻¹ and nine tenths below 123, and the lowest three branches carry 31%. Tunnelling isn't calculated again for the mean values without four-phonon scattering and with one isotope of each element, but is held at 0.12 W/(m K).", "By the fitted force constants, the lowest optical mode at Γ is 41 cm⁻¹, with 66% of its kinetic energy on Au, 23% on Bi and 12% on Sr; and the lowest mode of the waves that double the cell, at L, is 31 cm⁻¹, moving the atoms mostly across the wavevector, with 99% of its kinetic energy on Au. Under 40 cm⁻¹ the fit can be off by tens of cm⁻¹, and can hide a weak instability. A mode can be low because its atoms are heavy, so these shares needn't show which atom is held most loosely.", "At 600 K its phonons are strongly damped. Heat then also shifts their frequencies, which is left out, and can change the value by a third or more.", "A separate calculation of its harmonic spectrum, by frozen waves, found no imaginary mode at its own wavevectors."]}, "run_times": {"this_property": ["Drawing of randomly displaced supercells: 1 s on 4 vCPUs (AMD EPYC).", "r²SCAN+rVV10 single point, 24 runs: from 19 s (32 atoms, 6 k-points) to 2.1 min (32 atoms, 24 k-points) on 4 vCPUs, summing to 22 min.", "r²SCAN+rVV10 single point, 48 runs: from 8 s (24 atoms, 18 k-points) to 37 s (32 atoms, 24 k-points) on 16 vCPUs, summing to 15 min.", "r²SCAN+rVV10 single point, 4 runs: from 3 s (32 atoms, 2×2×2 k-mesh) to 4 s (32 atoms, 24 k-points) on one H100 GPU, summing to 13 s.", "r²SCAN DFPT permittivity and Born charges with their ground state (4 atoms, 7×7×7 k-mesh, 11×11×11 k-mesh for the density and further k-points of its own for the field's response): 1.7 min on 4 vCPUs (Intel Xeon Platinum 8259CL).", "phono3py and FourPhonon, phonon Boltzmann transport with three-phonon scattering and randomly sampled four-phonon processes, after a fit of force constants to given forces (4 atoms, 3,375 three-phonon q-points): 92 s on 16 vCPUs (AMD EPYC).", "Together these used 5.9 vCPU-hours and 13 s of an H100."]}}